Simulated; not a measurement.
{"property": "adsorption energy", "adsorbate": "SiF2", "adsorbate_name": "silicon difluoride", "adsorbate_formula": "F2Si", "surface": "a free monolayer of MoS₂", "definition": "The energy of the slab with one adsorbate, less those of the relaxed clean slab and the free adsorbate, so that a negative one means binding. It has no zero-point, thermal or spin–orbit term.", "method": "Plane-wave PAW DFT, with a dipole correction and Gaussian smearing of 0.01 eV, extrapolated to none. r²SCAN+rVV10 relaxed the slabs at a cutoff of 570 eV with a shifted 2×2 mesh. rev-vdW-DF2, RPBE-D3, HSE06-D3 and ωB97M-V are self-consistent single points on those structures, at 510 eV (570 for ωB97M-V). D3 is the dftd3 library's, with zero damping for RPBE and Becke–Johnson damping for HSE06. The free adsorbate is in a box, at Γ. The DFT code's cutoffs are the middle of a smooth edge, and its single points have its search for lower electronic states. The slab's runs have no spin, and that with the adsorbate was tested for a magnetic state.", "slab": "The sheet has the bulk crystal's lattice, and one atom is held so that it can't drift. Its cell has 32 S and 16 Mo, and one adsorbate on one side, which is 0.72 per nm².", "search": "The learned potential PET-MAD with D3 proposed poses from 80 starts and 24 further moves. DFT took a few steps in 10 trials, and went on to relax 4. The search was for the whole molecule, and didn't look for its reactions, whose products may lie much lower. Starts were put in contact, so a barrier may lie between the gas and a structure here.", "known_errors": "Against 9 measured energies of hydrocarbons, N₂ and CO on graphite or graphene, r²SCAN+rVV10 passed our check. It missed them by 0.01 eV on average (3% of their mean), and changes between like cases by 0.02 eV (7%). The other methods' errors in the energies were 6% in rev-vdW-DF2 and 6% in RPBE-D3. None of those adsorbates had F or Si, so this case counts as unchecked. In 76 adsorptions of molecules on silicon and, less often, its oxide and nitride, mostly weak ones, the mean differences from our values corrected to CCSD(T) were 8% (0.05 eV) for r²SCAN+rVV10, 10% for rev-vdW-DF2, 12% for ωB97M-V, 15% for RPBE-D3 and 17% for HSE06-D3. In 70 random cases, two searches that were at least as thorough as this one differed by over 0.05 eV in five (by up to 1.2 eV, or about 50%), and in a sixth only one of them found a minimum with the molecule whole. So a lower structure is missed in a few per cent or more. In 25 cases, 1.3 to 2 times the area moved the energy by 0.02 eV on average (1%), and 0.19 at most. In 27 cases on nine crystalline faces, a slab half as thick again moved it by 0.01 eV on average (1%) and 0.08 at most, but on rutile TiO₂(110) the thickness moved it by up to 0.3 eV (12%).", "adsorption_energy_eV": {"r²SCAN+rVV10": -0.36, "rev-vdW-DF2": -0.3, "RPBE-D3": -0.36, "HSE06-D3": -0.51, "ωB97M-V": -0.26}, "agreement": "The 5 functionals agree on the sign. They span 0.25 eV, or 69% of r²SCAN+rVV10's value.", "in_r²SCAN+rVV10": {"geometry": {"about": "A bond here is a distance within 0.4 Å of the sum of two covalent radii, or 0.3 Å with H, and a partial one within about 0.7 Å.", "binding": "Its Si is near enough to the surface's S for a long or partial bond.", "bonds_to_the_surface": {"adsorbate Si (which had bonds to 2 F) to surface S (which had bonds to 3 Mo)": {"ang": [2.74], "bond_index_ICOBI": [0.3]}}, "height_of_its_lowest_Si_over_the_outermost_S_ang": 2.68, "its_most_changed_bonds_free_and_adsorbed_ang": {"Si–F": [[1.599, 1.611], [1.599, 1.611]]}, "angles_free_and_adsorbed_deg": {"at its bonded Si": [[100.6], [100.3]]}, "largest_move_in_the_slab_but_for_H_ang": {"S": 0.02}, "shortest_distance_to_its_periodic_images_ang": 10.22}, "parts_of_the_energy_eV": {"straining_the_slab": 0.0, "straining_the_adsorbate": 0.0, "joining_the_two_in_those_shapes": -0.36}, "rVV10's_term_within_the_whole_eV": -0.18, "bader_charges_e": {"net_on_the_adsorbate's_atoms": -0.03, "at_its_closest_bonds_before_and_after": {"adsorbate Si (which had bonds to 2 F)": [1.75, 1.74], "surface S (which had bonds to 3 Mo)": [-0.66, -0.73]}}, "dipole_of_the_free_adsorbate_debye": 0.97, "shift_of_the_vacuum_level_on_adsorption_eV": 0.26, "vibrations": {"about": "Harmonic and unscaled. The slab is fixed. Modes against the surface are rough, and those under 100 cm⁻¹ aren't listed.", "free_per_cm": [864, 845, 340], "adsorbed_per_cm": [828, 808, 337, 177, 108], "change_of_zero_point_energy_on_adsorption_eV": 0.02}, "structure": {"about": "In Å, from the slab's nearest atom, with z along the outward normal.", "cell_ang": [[12.693, 0.0, 0.0], [-6.346, 10.992, 0.0], [0.0, 0.0, 20.0]], "adsorbate": ["Si -0.37 0.22 2.70", "F 1.13 0.77 2.85", "F -0.11 -1.37 2.85"], "nearest_atoms_of_the_slab": ["S 0.00 0.00 0.00", "S -1.59 -2.75 0.02", "S 1.59 2.75 0.02", "S 3.18 0.00 0.02", "S 1.59 -2.75 0.02", "S -1.59 2.75 0.02", "S -3.18 0.00 0.02", "Mo 1.60 0.92 -1.54", "Mo 0.00 -1.84 -1.54", "Mo -1.59 0.92 -1.53"]}}, "orbital_levels_from_the_vacuum_eV": {"about": "A thin slab's edges differ from a thick crystal's, and may be those of either face. An empty level within 1.2 eV of the vacuum is left out.", "r²SCAN+rVV10": {"clean_slab_over_the_whole_zone": {"highest_filled": -6.16, "lowest_empty": -4.4}, "free_adsorbate": {"highest_filled": -7.35, "lowest_empty": -2.88}, "clean_slab_on_the_mesh": {"highest_filled": -6.19, "lowest_empty": -4.34}, "with_the_adsorbate_on_the_mesh": {"highest_filled": -6.33, "lowest_empty": -4.6, "shares_of_those_on_the_adsorbate": [0.23, 0.0]}}, "HSE06": {"clean_slab_over_the_whole_zone": {"highest_filled": -6.38, "lowest_empty": -4.23}, "free_adsorbate": {"highest_filled": -7.97, "lowest_empty": -2.58}, "clean_slab_on_the_mesh": {"highest_filled": -6.44, "lowest_empty": -4.16}, "with_the_adsorbate_on_the_mesh": {"highest_filled": -6.65, "lowest_empty": -4.45, "shares_of_those_on_the_adsorbate": [0.14, 0.0]}}}, "runs_below": "They are those on the slab with its adsorbate, and any that ran out of memory. The references' had like inputs, and are left out with their warnings. The first steps were stopped after six on purpose, which the DFT code can call a failure.", "run_times": ["search for poses with the learned potential PET-MAD-S 1.6.0 and D3 (51 atoms): 378 s on 16 vCPUs (AMD EPYC).", "r²SCAN+rVV10 first steps from several poses in the DFT code, 3 runs (51 atoms): 151 to 297 s each on 8 vCPUs (AMD EPYC).", "r²SCAN+rVV10 relaxation, 3 runs (51 atoms): 31 to 82 s each on 8 vCPUs (AMD EPYC, Intel Xeon).", "r²SCAN+rVV10 forces at displaced structures, for vibrations, in the DFT code (51 atoms): 1,447 s on 8 vCPUs (Intel Xeon).", "r²SCAN+rVV10 single point, 2 runs (51 atoms): 366 to 439 s each on 8 vCPUs (AMD EPYC).", "rev-vdW-DF2 and RPBE single points (51 atoms): 56 s on 8 vCPUs (AMD EPYC).", "HSE06 single point (51 atoms): 801 s on 8 vCPUs (Intel Xeon).", "ωB97M-V single point (51 atoms): 1,809 s on 8 vCPUs (AMD EPYC)."]}